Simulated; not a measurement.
{"formula": "SbSI", "space_group": "Pnma", "property": "the gap and the moments in a hybrid functional", "method": {"name": "a hybrid functional, starting from the crystal as relaxed in r²SCAN+rVV10", "program": "dft", "settings": {"hybrid": "r2SCAN0"}, "run_in": "r²SCAN0", "as_run": ["The DFT code calculated the crystal as relaxed in r²SCAN+rVV10, with no atom moved, in r²SCAN0, which has 25% exact exchange at every range, with the rest of exchange and correlation from r²SCAN."], "in_general": "Bands and any moments are made self-consistent in the hybrid from the ground state's magnetic order, with atoms held and without spin–orbit coupling. The less a crystal screens, the more exact exchange it needs. In our tests against 125 nonmagnetic solids' measured gaps, HSE06 was mostly nearer where PBE0 gave under 5 eV, which averaged 0.5 too wide. PBE0 was nearer above. Beyond 6.5 eV both fell short. The DFT code gives the levels and the moments, and our own scripts find the band edges among them.", "caveats": ["Spin–orbit coupling, which is left out, may narrow this gap. In our tests on 207 iodides, pooled over methods from PBE and r²SCAN to hybrids and G₀W₀, it took 0.2 eV off the gap in the median, and up to 0.5."]}, "notes": ["The DFT code calculated the crystal as relaxed in r²SCAN+rVV10, with no atom moved, in r²SCAN0, which has 25% exact exchange at every range, with the rest of exchange and correlation from r²SCAN."], "structure": {"cell": {"a": 8.633, "b": 4.087, "c": 10.227}, "sites": [["Sb", "4c", 0.1176, 0.25, 0.1238], ["S", "4c", 0.346, 0.25, 0.4548], ["I", "4c", 0.0088, 0.25, 0.6731]], "relaxed_in": "r²SCAN+rVV10", "starting_structure": "a measured one from the Crystallography Open Database"}, "values": {"band_gap_by_r²SCAN0_in_eV": 3.06}, "notes_on_the_results": {"notes": ["Band gap (r²SCAN0): 3.06 eV, indirect, from a point near k = (0, 0.2, 0) to a point near k = (0.33, 0, 0.44). The least direct gap is 3.20 eV, at a point near k = (0.25, 0, 0.38). Spin–orbit coupling, which is left out, may narrow this gap. In our tests on 207 iodides, pooled over methods from PBE and r²SCAN to hybrids and G₀W₀, it took 0.2 eV off the gap in the median, and up to 0.5. r²SCAN+rVV10's own gap is 1.88 eV, and its least direct gap is 1.96 eV. Here k is in the reciprocal axes of the conventional cell."]}, "run_times": {"this_calculation": ["r²SCAN0 single point with band energies (12 atoms, 32 k-points, bands at 7 k-points): 3.1 min on 16 vCPUs (AMD EPYC)."]}}